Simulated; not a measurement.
{"formula": "MnInF3", "space_group": "P-1", "property": "effective masses", "method": {"name": "r²SCAN+U+rVV10 without spin–orbit coupling or phonons, as the bare bands' conductivity masses, averaged over each edge's carriers at 300 K", "program": "The DFT code and BoltzTraP2 26.3.1", "known_error": "We have no test on magnets, whose masses depend strongly on the functional and the U."}, "notes": ["A carrier's mass is the harmonic mean over directions.", "The distance to the next band is the least at one k-point, among the states within 0.1 eV of the edge.", "Spin–orbit coupling on its heavy atoms can change the masses markedly.", "The moments are held in their order, which a real crystal may have lost at 300 K. Another order, even of nearly the same energy, can halve or double a heavy mass.", "These masses can depend strongly on the U, and with the same U two codes differed by a quarter in one of our tests. Real carriers in such a crystal may hop as small polarons, which are left out.", "The remaining notes are on the crystal's structure and ground state.", "In our tests on five chlorides and bromides, the gap in r²SCAN with a U was up to 1.5 eV too narrow. We have tested no fluoride, whose gap may be several eV too narrow.", "r²SCAN+U+rVV10 can choose the wrong magnetic order, or give one to a crystal that really has none."], "caution": "The crystal's structure or ground state is in some doubt; see the notes after the results.", "values": {"electron_mass_mₑ": 0.51, "electron_masses_by_direction_mₑ": {"at 19° from b": 0.32, "at 12° from the normal to the ab plane": 0.62, "at 5° from a": 0.82}, "electron_density_of_states_mass_mₑ": 0.86, "effective_density_of_conduction_states_at_300_K_per_cm3": 2e+19, "distance_to_the_next_conduction_band_of_its_spin_eV": 0.74, "hole_mass_mₑ": 1.1, "hole_masses_by_direction_mₑ": {"at 14° from b": 0.42, "at 20° from the normal to the bc plane": 3.4, "at 8° from the normal to the ab plane": 18}, "hole_density_of_states_mass_mₑ": 3.7, "effective_density_of_valence_states_at_300_K_per_cm3": 1.8e+20, "distance_to_the_next_valence_band_of_its_spin_eV": 0.15}, "structure": {"cell": {"a": 4.272, "b": 5.878, "c": 6.909, "alpha": 98.72, "beta": 92.99, "gamma": 109.55}, "sites": [["Mn", "2i", 0.1203, 0.2687, 0.4209], ["In", "2i", 0.3852, 0.7628, 0.1047], ["F", "2i", 0.0489, 0.893, 0.3295], ["F", "2i", 0.0711, 0.3636, 0.146], ["F", "2i", 0.3416, 0.6496, 0.554]], "relaxed_in": "r²SCAN+U+rVV10 (U = 1.7 eV on Mn)", "starting_structure": "a calculated one from the Alexandria database"}, "ground_state": {"method": "r²SCAN+U+rVV10", "program": "dft", "energy_above_hull_meV_per_atom": 88, "magnetic_order": "antiferromagnetic"}, "notes_on_the_results": {"notes": ["The magnetic cell is twice as large as the crystal's primitive cell. That folds the bands, so the next band can be the same one, brought from another wavevector.", "The remaining notes are on the crystal's structure and ground state.", "The crystal's relaxation began in space group C2/m with 10 atoms in the primitive cell, and didn't keep that symmetry.", "Another structure of this formula, one from the Materials Project in space group R3m, lies 33 meV per atom below the crystal."]}, "run_times": {"this_property": ["r²SCAN+U+rVV10 single point with band energies, 6 runs (20 atoms, 120 k-points, spin-polarised): from 23 s (bands at 2 k-points) to 83 s (bands at 320 k-points) on 16 vCPUs (AMD EPYC), summing to 5.4 min.", "BoltzTraP2, band interpolation and Boltzmann transport (20 atoms, 6 bands, 570 irreducible k-points): 7 s on 4 vCPUs (AMD EPYC).", "Together these used 86 vCPU-minutes."]}}